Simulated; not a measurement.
{"formula": "Y2Ge2O7", "space_group": "C2/m", "property": "band gap", "method": {"name": "HSE06, without phonons or spin–orbit coupling, but for the values that name the coupling", "program": "dft"}, "structure": {"cell": {"a": 7.004, "b": 9.136, "c": 4.956, "beta": 102.1}, "sites": [["Y", "4g", 0, 0.3058, 0], ["Ge", "4i", 0.2286, 0, 0.4104], ["O", "2c", 0, 0, 0.5], ["O", "4i", 0.3972, 0, 0.7241], ["O", "8j", 0.2399, 0.1578, 0.2139]], "relaxed_in": "r²SCAN", "starting_structure": "a calculated one from the Alexandria database"}, "values": {"band_gap_eV": 5.9, "gap_type": "direct", "valence_top_at": "Γ", "conduction_bottom_at": "Γ", "least_direct_gap_eV": 5.9, "band_gap_with_spin_orbit_eV": 5.9}, "ground_state": {"method": "r²SCAN", "program": "dft", "energy_above_hull_meV_per_atom": 23, "band_gap_eV": 4.77, "magnetic_order": "none"}, "notes_on_the_results": {"notes": ["Spin–orbit coupling doesn't change the gap in r²SCAN on this structure, and so is taken not to change HSE06's.", "The remaining notes are on the crystal's structure and ground state.", "The crystal lies 23 meV per atom above another structure of this formula, one from the Materials Project in space group Fd-3m.", "Another structure of this formula, a measured one (COD 2016209) in space group P4_32_12, lies 14 meV per atom below the crystal."], "on_the_method": {"known_error": "In our tests on crystals other than halides to which it gave 4 to 6 eV, HSE06 missed 14 measured band gaps by 0.4 eV on average, nearly always too narrow, and 28 edges of absorption by as much, either way."}}, "run_times": {"this_property": ["HSE06 single point with band energies (11 atoms, 36 k-points, bands at 5 k-points): 14 s on 16 vCPUs (AMD EPYC).", "r²SCAN+SOC single point with band energies (11 atoms, 60 k-points, with a search for the band edges over many further k-points): 12 s on 16 vCPUs (AMD EPYC).", "Together these used 6.9 vCPU-minutes.", "Of these, the runs added for a study of the band edges with spin–orbit coupling (methods run: r²SCAN+SOC) used 3.2 vCPU-minutes.", "A calculation may also rest on runs that weren't added for it."]}}